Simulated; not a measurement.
{"formula": "CaGa2VO6", "space_group": "C2/c", "property": "Bader charges", "method": {"name": "r²SCAN+U (U = 1 eV on V), with Bader's analysis of the density", "program": "our DFT code", "known_error": "In our tests on over 100 crystals, our DFT code's and VASP's mean charges of an element differed by 0.01 e in the median, and by about 0.3 e at most, in perchlorates, where our DFT code's match a calculation with all the electrons."}, "notes": ["Sites are numbered by element in the order of the structure's list, and are given only where an element's atoms differ by 0.05 e or more.", "A Bader charge is not an oxidation state: in a salt it's usually smaller, and in an alloy it also counts how the atoms share the space.", "Our own script averages the atoms' charges, and gives any maximum of the density on a bond between two like atoms of a non-metal or metalloid to those atoms.", "The remaining notes are on the crystal's structure and ground state.", "r²SCAN+U can choose the wrong magnetic order, or give one to a crystal that really has none.", "A U can give moments to a compound with one d electron that really has none, as it does the metal SrVO₃, and VO₂, whose ions really pair."], "caution": "The crystal's structure or ground state is in some doubt; see the notes after the results.", "structure": {"cell": {"a": 8.958, "b": 10.802, "c": 5.975, "beta": 115.71}, "sites": [["Ca", "4e", 0, 0.1016, 0.25], ["Ga", "8f", 0.1342, 0.4226, 0.1726], ["V", "4e", 0, 0.8031, 0.25], ["O", "8f", 0.1016, 0.2571, 0.0553], ["O", "8f", 0.1206, 0.4402, 0.4748], ["O", "8f", 0.1272, 0.0826, 0.6885]], "relaxed_in": "r²SCAN+U (U = 1 eV on V)", "starting_structure": "a calculated one from the Alexandria database"}, "values": {"mean_charges_e": {"Ca": 1.64, "Ga": 1.98, "V": 2.12, "O": -1.29}, "charges_of_unlike_sites_e": {"O1": -1.23, "O2": -1.35, "O3": -1.28}, "mean_basin_volumes_Å3": {"Ca": 12.4, "Ga": 8.1, "V": 8.9, "O": 15.5}}, "ground_state": {"method": "r²SCAN+U", "program": "our DFT code", "energy_above_hull_meV_per_atom": 89, "magnetic_order": "antiferromagnetic", "kind_of_order_is_decided_in_this_method": false}, "notes_on_the_results": {"notes": ["The remaining notes are on the crystal's structure and ground state.", "The magnetic order is undecided, since the lowest states are too close to rank with confidence.", "The gap depends on the order: in r²SCAN+U and on the same k-points, another state, with a net moment of 1.0 μB per formula unit, has a gap that is 0.16 eV narrower."]}, "run_times": {"this_property": ["Our DFT code, r²SCAN+U single point with Bader charges (40 atoms, 80 k-points, spin-polarised): 1.8 min on 16 vCPUs (AMD EPYC)."]}}